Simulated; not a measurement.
{"formula": "KNiOs2O8", "space_group": "C2/m", "property": "magnetic ground state among collinear orders", "method": {"name": "r²SCAN+U (U = 2.4 eV on Ni)", "program": "dft", "known_error": "On oxides and halides with a U in our tests, it told rightly whether a magnet has a net moment or is an antiferromagnet in 158 of 184, missed measured ordered moments by 0.3 μB on average, and gave an order to 10 of 11 that really have none. Its competing phases and elements may have used any of our builds. Put on one zero, their energies agreed within 0.13 meV per atom in nine of ten, but about one magnetic run in fifty ended in another state."}, "notes": ["The moments are spins alone, and a site's is that within a sphere whose radius is about 0.4 of its atom's shortest bond. That holds only a third to three quarters of a 4d or 5d ion's spin.", "A label such as O1 counts that element's sites, in the structure's order.", "The values with spin–orbit coupling rest on a further run, with no atom moved and the spins started along c. All the others leave it out.", "The magnetic orders were compared without spin–orbit coupling, which is strong on Os, and can change which is lowest."], "caution": "Some of these results are doubtful; see the notes after them.", "values": {"magnetic_order": "antiferromagnetic", "kind_of_order_is_decided_in_this_method": true, "net_moment_μB_per_formula_unit": 0.0, "site_moments_μB": {"Ni": [1.56, -1.56], "Os": [0.44, -0.44], "O1": [0.13, -0.13], "O2": [0.06, -0.06], "O3": [0.05, -0.05]}, "with_spin_orbit": {"sizes_of_spin_moments_μB": {"Ni": 1.56, "Os": 0.42}}, "without_it_on_the_same_k_points": {"sizes_of_spin_moments_μB": {"Ni": 1.56, "Os": 0.44}}, "list_of_orders": [{"order": "the ground state's order (spins opposed in none of the Ni–Ni pairs at 5.05 Å and all at 7.01 Å)", "energy_meV_per_magnetic_atom": -42}, {"order": "parallel spins on Ni with Os opposed", "energy_meV_per_magnetic_atom": 0}, {"order": "spins opposed in half of the Ni–Ni pairs at 5.05 Å and none at 7.01 Å", "energy_meV_per_magnetic_atom": 56}, {"order": "spins opposed in half of the Ni–Ni pairs at 5.05 Å and all at 7.01 Å", "energy_meV_per_magnetic_atom": 90}, {"order": "spins opposed in all of the Ni–Ni pairs at 5.05 Å and all at 7.01 Å", "energy_meV_per_magnetic_atom": 99}]}, "structure": {"cell": {"a": 8.074, "b": 6.146, "c": 7.015, "beta": 109.18}, "sites": [["K", "2a", 0, 0, 0], ["Ni", "2c", 0, 0, 0.5], ["Os", "4i", 0.4454, 0, 0.7546], ["O", "4i", 0.2499, 0, 0.5383], ["O", "4i", 0.3424, 0, 0.9486], ["O", "8j", 0.0362, 0.2509, 0.713]], "relaxed_in": "r²SCAN+U (U = 2.4 eV on Ni)", "starting_structure": "a calculated one from the Alexandria database"}, "ground_state": {"method": "r²SCAN+U", "program": "dft", "energy_above_hull_meV_per_atom": 97}, "notes_on_the_results": {"notes": ["By their coarse meshes of k-points, the list's energies can be several meV off.", "Spins are parallel out to 6.15 Å, and opposed in all of the Ni–Ni pairs at 7.02 Å and in all at 7.51 Å. The spins form alternating (001) layers, 6.6 Å apart. The pairs that O bridges at over 140° are Ni–O–Os at 3.65 Å (142°), all opposed.", "This is the lowest state found from 14 collinear starts. The list's distances and energies, per Ni, are from rougher runs with fewer k-points, on the structure relaxed from parallel spins. With the two compared states relaxed and with the full k-points, this state lies 71 meV per Ni below the state whose large Ni spins are parallel. The list leaves out further states, from +120 up.", "The electrons with a U may settle in several states, and this is the lowest that a search found in this cell. A run that starts from free atoms' orbitals, with high parallel spins, ends instead in another metallic state. That lies 11 meV per atom above the lowest state that a search of the orbitals finds, with both on a starting guess that a learned potential had relaxed and DFT hadn't.", "The crystal comes out as a metal with its U, which suits insulators: a U favours moments, and an order of charges or orbitals that would open a gap can be missed.", "Spin–orbit coupling takes the ground state's density of states at the Fermi level from 0.15 to 0.18 per eV per atom."]}}